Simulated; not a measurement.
{"formula": "La2CuSbS6", "space_group": "P2_1/c", "property": "band gap", "method": {"name": "HSE06, without phonons or spin–orbit coupling, but for the values that name the coupling", "program": "dft", "known_error": "In our tests on 80 compounds of Cu or Ag, HSE06 missed the measured gap by 0.35 eV on average, and was usually too narrow."}, "notes": ["The change that spin–orbit coupling makes to the gap is from HSE06 made self-consistent with it.", "Coordinates of k are in the reciprocal axes of the conventional cell.", "The remaining notes are on the crystal's structure and ground state.", "r²SCAN puts Cu's and Ag's filled d levels too high, so such a compound's gap is typically 0.6 to 1.1 eV too narrow, and can close."], "values": {"band_gap_eV": 0.36, "gap_type": "indirect", "valence_top_at": "Γ", "conduction_bottom_at": "zone-boundary point k = (0.5, 0, 0)", "least_direct_gap_eV": 0.73, "least_direct_gap_at": "Γ", "band_gap_with_spin_orbit_eV": 0.36, "least_direct_gap_with_spin_orbit_eV": 0.73}, "structure": {"cell": {"a": 6.542, "b": 7.243, "c": 11.32, "beta": 124.36}, "sites": [["La", "4e", 0.2125, 0.1018, 0.7492], ["Cu", "2a", 0, 0, 0], ["Sb", "2d", 0.5, 0, 0.5], ["S", "4e", 0.1289, 0.1841, 0.4486], ["S", "4e", 0.266, 0.6886, 0.4513], ["S", "4e", 0.3517, 0.0208, 0.241]], "relaxed_in": "r²SCAN", "starting_structure": "a calculated one from the Alexandria database"}, "ground_state": {"method": "r²SCAN", "program": "dft", "energy_above_hull_meV_per_atom": 74, "band_gap_eV": 0.0, "band_gap_with_spin_orbit_eV": 0.0, "magnetic_order": "none"}, "run_times": {"this_property": ["HSE06 single point with band energies, 2 runs (20 atoms, 36 k-points): 29 s (bands at 5 k-points) and 35 s (bands at 8 k-points) on 32 vCPUs (AMD EPYC).", "HSE06 single point with band energies, 4 runs (20 atoms): from 24 s (12 k-points, bands at 5 k-points) to 35 s (12 k-points, bands at 7 k-points) on 16 vCPUs (AMD EPYC), summing to 2.1 min.", "HSE06 single point (20 atoms, 36 k-points): 27 s on 32 vCPUs (AMD EPYC).", "HSE06 single point, 2 runs (20 atoms): 16 s (24 k-points) and 20 s (12 k-points) on 16 vCPUs (AMD EPYC).", "HSE06+SOC single point with band energies, 2 runs (20 atoms, 24 k-points): 4.4 min (bands at 1 k-point) and 6.9 min (bands at 5 k-points) on 16 vCPUs (AMD EPYC).", "Together these used 4.5 vCPU-hours."]}}